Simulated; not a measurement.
{"formula": "Pb7Bi4Se13", "space_group": "C2/m", "property": "relaxed structure and ground state", "method": {"name": "BLYP", "program": "dft", "in_general": "The crystal is relaxed with density functional theory in a plane-wave PAW code, using BLYP, a GGA functional, with spin. DFT starts from a learned potential's guess (PET-MAD or PET-OMat) where that lies near the starting structure, and from the starting structure too where the guess goes far. A few collinear magnetic orders are tried wherever a moment survives, and the relaxation keeps the starting symmetry unless such an order lowers it. All this is at 0 K, for perfectly ordered crystals, without zero-point energy, spin–orbit coupling, a Hubbard U or long-range dispersion forces.", "caveats": ["Spin–orbit coupling, which is left out, may narrow or close this gap. In our tests on 266 insulators with bismuth, pooled over methods from PBE and r²SCAN to hybrids and G₀W₀, it took 0.45 eV off the gap in the median, and up to 1.7.", "The real crystal has Pb and Bi partly mixed. This is an ordered model of it."]}, "structure": {"cell": {"a": 14.771, "b": 4.389, "c": 25.05, "beta": 97.14}, "sites": [["Pb", "2a", 0, 0, 0], ["Pb", "4i", 0.1409, 0, 0.5439], ["Pb", "4i", 0.2499, 0, 0.2936], ["Pb", "4i", 0.4734, 0, 0.1586], ["Bi", "4i", 0.256, 0, 0.9139], ["Bi", "4i", 0.4383, 0, 0.6223], ["Se", "2d", 0, 0.5, 0.5], ["Se", "4i", 0.07, 0, 0.6485], ["Se", "4i", 0.1251, 0, 0.1123], ["Se", "4i", 0.1496, 0, 0.8127], ["Se", "4i", 0.2115, 0, 0.41], ["Se", "4i", 0.3724, 0, 0.0433], ["Se", "4i", 0.3844, 0, 0.727]], "relaxed_in": "BLYP", "starting_structure": "a calculated one from the Materials Project", "before_relaxation": {"space_group": "C2/m", "cell": {"a": 14.303, "b": 4.3, "c": 23.938, "beta": 97.31}, "sites": [["Pb", "2a", 0, 0, 0], ["Pb", "4i", 0.1465, 0, 0.542], ["Pb", "4i", 0.2673, 0, 0.2819], ["Pb", "4i", 0.4892, 0, 0.1632], ["Bi", "4i", 0.2515, 0, 0.9133], ["Bi", "4i", 0.4385, 0, 0.6227], ["Se", "2d", 0, 0.5, 0.5], ["Se", "4i", 0.0767, 0, 0.6525], ["Se", "4i", 0.1264, 0, 0.1182], ["Se", "4i", 0.1423, 0, 0.8068], ["Se", "4i", 0.2078, 0, 0.4104], ["Se", "4i", 0.3684, 0, 0.0399], ["Se", "4i", 0.3769, 0, 0.7303]]}}, "values": {"volume_Å3_per_atom": 33.57, "density_g_per_cm3": 6.83, "formation_energy_eV_per_atom": -0.495, "band_gap_eV": 0.75, "least_direct_gap_eV": 0.8, "magnetic_order": "none"}, "notes_on_the_results": {"notes": ["Relaxed Pb₇Bi₄Se₁₃: space group C2/m, 24 atoms in the primitive cell, 33.57 Å³ per atom, 6.83 g/cm³", "Neighbours: Pb1 has 6 Se at 3.17 Å [PbSe₆ octahedron]. Pb2 has 6 Se (5 at 2.94 to 3.21 and 1 at 3.63 Å). Pb3 has 3 Se (2 at 2.96 and 1 at 3.04 Å) [PbSe₃ trigonal pyramid; 2 more Se at 3.61 Å]. Pb4 has 6 Se at 2.99 to 3.44 Å [PbSe₆ octahedron, uneven bonds, angles 79 to 97°]. Bi1 has 6 Se at 2.81 to 3.48 Å [BiSe₆ octahedron, uneven bonds, angles 86 to 97°]. Bi2 has 6 Se at 2.83 to 3.30 Å [BiSe₆ octahedron, uneven bonds, angles 87 to 96°]. Se1 has 4 Pb at 3.13 Å and 2 Bi at 3.30 Å. Se2 has 1 Pb at 2.94 Å and 2 Bi at 2.95 Å. Se3 has 2 Bi at 2.94 Å and 3 Pb (1 at 3.17 and 2 at 3.44 Å). Se4 has 1 Bi at 2.81 Å and 2 Pb at 2.99 Å. Se5 has 4 Pb (1 at 3.04, 2 at 3.21 and 1 at 3.63 Å) and 2 Bi at 3.15 Å. Se6 has 3 Pb (1 at 3.08 and 2 at 3.17 Å) and 3 Bi (2 at 3.17 and 1 at 3.48 Å). Se7 has 1 Bi at 2.83 Å and 3 Pb (2 at 2.96 and 1 at 3.33 Å).", "DFT ends in this structure both from the starting structure and from a learned potential's guess.", "Formation energy: −0.495 eV per atom, from fcc Pb (space group Fm-3m), rhombohedral Bi (space group R-3m) and trigonal Se (space group P3_121).", "Magnetism: no moments survive from a start with parallel spins.", "Band gap (BLYP): 0.75 eV, indirect, from a point near k = (0.68, 0, −0.22) to the zone-boundary point k = (1, 0, 0). At their nearest, the two edges' k-points lie 0.15 Å⁻¹ apart. The least direct gap is 0.80 eV, at the zone-boundary point k = (1, 0, −0.5). Spin–orbit coupling, which is left out, may narrow or close this gap. In our tests on 266 insulators with bismuth, pooled over methods from PBE and r²SCAN to hybrids and G₀W₀, it took 0.45 eV off the gap in the median, and up to 1.7. Here k is in the reciprocal axes of the conventional cell."]}, "run_times": {"this_calculation": ["The learned potential PET-MAD, first guess at the structure, which DFT may not use (24 atoms): 15 s on 4 vCPUs (AMD EPYC).", "BLYP single point, 2 runs (24 atoms, 20 k-points, spin-polarised): 56 to 57 s each on 4 vCPUs (AMD EPYC).", "BLYP relaxation, 4 runs (24 atoms): from 13 s (48 k-points, 2 steps) to 40 s (40 k-points, 9 steps) on 16 vCPUs, summing to 1.9 min.", "BLYP single point with band energies, 3 runs (24 atoms, 40 k-points): from 18 s (bands at 11 k-points) to 27 s (bands at 61 k-points) on 16 vCPUs, summing to 67 s.", "Together these used 56 vCPU-minutes."]}}